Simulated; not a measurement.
{"step": "H in the O vacancy → the vacancy + H on a nearby anion, in a cell of charge +1", "site": "a vacancy of O", "place": "2.4 Å into the amorphous In₃GaZn₂O₈ from interface 2, amorphous In₃GaZn₂O₈ over amorphous Al₂O₃", "stack": "amorphous Al₂O₃ on amorphous In₃GaZn₂O₈", "series": ["the reactions of one O vacancy (at O76, a vacancy of O) in a stack of amorphous Al₂O₃ on amorphous In₃GaZn₂O₈, by the reagent", "the step H in the O vacancy → the vacancy + H on a nearby anion, in a cell of charge +1, at the O vacancy of amorphous In₃GaZn₂O₈ in a stack of amorphous Al₂O₃ on amorphous In₃GaZn₂O₈, by its depth at interface 2, amorphous In₃GaZn₂O₈ over amorphous Al₂O₃", "H in the O vacancy → the vacancy + H on a nearby anion, in a cell of charge +1, at the vacancy that O76 leaves in a stack of amorphous Al₂O₃ on amorphous InGa₃Zn₂O₈, and in stacks made from the same glass, by the channel's share of In among In and Ga"], "model": "The clean cell has 270 atoms and is 11.0 × 11.0 Å in the plane. It repeats 15 Å of amorphous In₃GaZn₂O₈ and 12 Å of amorphous Al₂O₃, with no vacuum. The periodic stack has 15 Å of amorphous In₃GaZn₂O₈ and 12 Å of amorphous Al₂O₃, with two abrupt interfaces and no hydrogen. Both glasses were melted and quenched together, with walls to keep their cations from mixing, on the learned potential NEP89, and then annealed on the learned potential PET-MAD, while a restraint kept the layers from polarising along the normal. This one was chosen from 8 that r²SCAN relaxed, by their energies, gaps, built-in fields and odd coordinations. It was quenched as InGaZnO₄, and In then replaced half of the Ga, evenly in depth and on the sites with more neighbours. r²SCAN aged it by keeping whichever of 882 local disturbances lowered it, and relaxed its atoms and its period at a fixed area. The glass rearranged on that replacement, with atoms moving by up to 2.1 Å, so a site may have other neighbours than in the InGaZnO₄ stack. It is one model of many possible local structures.", "method": "Plane-wave PAW DFT in our DFT code, with waves that fade out about a cutoff of 510 eV and end at 561, the one k-point (¼, ¼, ¼) and 0.01 eV of Gaussian smearing. A model of springs sketched routes for this step, with its possible partners and the sides from which they meet. A learned potential followed those, and proposed 4 routes. The meta-GGA r²SCAN took a single point at each one's top, and relaxed the ends of the lowest 3, with all atoms free in a fixed lattice. It ran a climbing-image nudged elastic band of five inner images on 1 of them. The screened hybrid HSE06 then relaxed that route's ends and band again. The values in the double range-separated hybrid HISS are single points on HSE06's structures. A charge's periodic images are removed by this study's own solution of Komsa and Pasquarello's model for layered dielectrics. A band edge is the bulk's in the same functional, lined up by the potential in its layer. Every functional's start, top and end were solved with a search for lower electronic states. This is one step at one site of one model, and another mechanism can be lower. The energies have no vibrations, tunnelling or temperature.", "known_errors": "Against 10 measured activation energies of H₂'s reaction with dangling bonds and of the H's loss, with zero-point terms, HSE06 was 0.35 eV off on average (16% of their size). That missed our marks, but beat predicting no change between like cases. The others' mean misses were: HISS 0.36 eV (17%), r²SCAN 0.39 eV (18%). At the Si and Ge of a channel, its barriers counted from H₂ in the gas were on average 0.33 eV too low (21%), and its energies to free an H atom 0.48 eV too high (18%). Some of the measured barriers count from H₂ dissolved in the oxide, which could move that first error by 0.1 eV (6%) either way. Those are all in Si, SiGe, SiC or SiO₂, and no other material's, passivant's or step's energy was checked. In 162 cases drawn at random, a wider search from another seed found a top over 0.1 eV lower in r²SCAN for 11, by up to 1.05 eV (65% of its barrier). In 124 cases, VASP's r²SCAN barrier on the same structures differed by 0.01 eV on average (0.9%).", "notes": ["In HSE06 and r²SCAN an atom over 5 Å away moves by over 0.4 Å between the ends, so the energies may include a change in the stack itself.", "In r²SCAN the program warned that an end may lie above its minimum, which would make the barrier from it too low.", "The two paths differ in whether Al170–O222 changes, so some of the functionals' spread may come from that."], "conventions": "The reaction energy is the end's less the start's. Each is this route's own local minimum, with the reactants or the products side by side, and their lowest form can lie well under it. Atoms keep their numbers in the clean stack, but for added ones and the site's own H, which follow those, and z runs across the layers. Each near atom is given in one periodic image, so a bond may cross the cell's edge. An IAO charge is an atom's charge in our DFT code's intrinsic atomic orbitals. This thin cell's gap is wider than the bulk's, so it can hold a carrier on atoms that it would leave in a thick layer.", "bonds_in_HSE06": {"broken": ["Ga20–H271", "In28–O94", "In28–H271", "In33–O243", "In34–O67", "Zn46–O136", "Zn58–O256", "Al165–O222"], "formed": ["Ga20–In28", "In23–O127", "In33–O242", "In34–O256", "Zn46–O77", "O67–H271"]}, "barrier_eV": {"HSE06": 0.97, "HISS": 1.26, "r²SCAN": 0.91}, "reverse_barrier_eV": {"HSE06": 1.15, "HISS": 1.24, "r²SCAN": 1.05}, "reaction_energy_eV": {"HSE06": -0.18, "HISS": 0.01, "r²SCAN": -0.15}, "agreement_of_the_functionals": {"spread_of_the_barrier": "0.35 eV, or 36% of HSE06's barrier", "all_give_the_reaction_energy_one_sign": false}, "paths": {"HSE06": {"distance_along_it_angstrom": [0.0, 1.0, 1.59, 2.51, 3.61, 4.68, 5.86], "uncorrected_energy_eV": [0.0, 0.03, 0.11, 1.03, 0.08, -0.11, -0.13], "lengths_angstrom": {"Ga20–In28": [3.45, 3.43, 3.41, 3.29, 2.99, 2.83, 2.75], "Ga20–H271": [1.88, 1.88, 1.95, 2.06, 2.28, 2.39, 2.43], "In23–O127": [3.04, 2.45, 2.35, 2.38, 2.37, 2.32, 2.31], "In28–O94": [2.27, 2.26, 2.28, 2.55, 2.62, 2.94, 3.39], "In28–H271": [1.82, 1.82, 1.78, 1.92, 2.61, 3.01, 3.03], "In33–O242": [3.19, 2.48, 2.38, 2.33, 2.27, 2.2, 2.19], "In33–O243": [2.16, 2.33, 2.37, 2.42, 2.63, 2.98, 3.07], "In34–O67": [2.16, 2.15, 2.15, 2.31, 2.51, 2.71, 2.76], "In34–O256": [2.91, 2.93, 2.9, 2.78, 2.46, 2.29, 2.26], "Zn46–O77": [2.69, 2.69, 2.3, 2.22, 2.17, 2.14, 2.13], "Zn46–O136": [2.18, 2.18, 2.51, 2.58, 2.66, 2.68, 2.65], "Zn58–O256": [2.14, 2.2, 2.22, 2.23, 2.29, 2.5, 2.67], "O67–H271": [2.53, 2.53, 2.34, 1.39, 0.97, 0.97, 0.98], "Al165–O222": [2.14, 2.14, 2.12, 2.1, 2.09, 2.14, 2.77]}}, "r²SCAN": {"distance_along_it_angstrom": [0.0, 1.21, 1.65, 2.6, 3.7, 4.83, 5.95], "uncorrected_energy_eV": [0.0, -0.03, 0.05, 0.96, 0.14, -0.05, -0.11], "lengths_angstrom": {"Ga20–In28": [3.45, 3.42, 3.41, 3.3, 2.98, 2.79, 2.74], "Ga20–H271": [1.85, 1.84, 1.94, 2.07, 2.29, 2.38, 2.43], "In23–O127": [3.04, 2.33, 2.36, 2.38, 2.37, 2.34, 2.32], "In28–O94": [2.26, 2.25, 2.27, 2.51, 2.58, 3.0, 3.42], "In28–H271": [1.84, 1.84, 1.8, 1.94, 2.64, 2.99, 3.05], "In33–O242": [3.17, 2.35, 2.37, 2.33, 2.29, 2.24, 2.21], "In33–O243": [2.17, 2.36, 2.37, 2.4, 2.54, 2.76, 2.93], "In34–O67": [2.18, 2.18, 2.17, 2.34, 2.5, 2.65, 2.76], "In34–O256": [2.87, 2.87, 2.85, 2.72, 2.46, 2.32, 2.27], "Zn46–O77": [2.66, 2.63, 2.4, 2.26, 2.23, 2.17, 2.14], "Zn46–O136": [2.19, 2.21, 2.39, 2.53, 2.58, 2.62, 2.62], "Zn58–O256": [2.12, 2.19, 2.19, 2.21, 2.27, 2.43, 2.65], "O67–H271": [2.54, 2.53, 2.37, 1.4, 0.97, 0.98, 0.98], "Al165–O222": [2.18, 2.18, 2.16, 2.12, 2.11, 2.34, 2.84], "Al170–O222": [2.77, 2.78, 2.79, 2.82, 2.8, 2.68, 2.25]}}}, "hydrogen's_vibrations_in_r²SCAN": {"moving_atoms_with_all_others_held": ["H271"], "harmonic_modes_per_cm": {"start": [686, 853, 1531], "top": ["997i", 878, 1013], "end": [813, 1048, 3277]}, "zero_point_energy_to_add_eV": {"barrier": {"H": -0.073, "D": -0.052}, "reverse_barrier": {"H": -0.201, "D": -0.142}, "reaction_energy": {"H": 0.128, "D": 0.091}}}, "rates": {"about": "Estimates as (kT/h) exp(−barrier/kT), with any zero-point term above, and with no entropy or tunnelling. They are for atoms that already lie as at that end, so the supply of a reactant isn't in them. A barrier under 0.15 eV has none, nor has a path with no top between its ends, or an end that is held or that lies over a dip. The isotope ratio is from the harmonic partition functions of the modes above. An error of 0.1 eV is a factor of 18 at 125 °C, and of 6 at 400 °C.", "forward at 125 °C": {"log10_per_second": {"HSE06": 1.6, "HISS": -2.1, "r²SCAN": 2.3}, "spread_in_decades": 4.4, "rate_over_that_with_D_for_every_moving_H": 2.0}, "forward at 400 °C": {"log10_per_second": {"HSE06": 6.4, "HISS": 4.3, "r²SCAN": 6.9}, "spread_in_decades": 2.6, "rate_over_that_with_D_for_every_moving_H": 1.6}, "reverse at 125 °C": {"log10_per_second": {"HSE06": 0.9, "HISS": -0.2, "r²SCAN": 2.2}, "spread_in_decades": 2.4, "rate_over_that_with_D_for_every_moving_H": 5.6}, "reverse at 400 °C": {"log10_per_second": {"HSE06": 6.0, "HISS": 5.4, "r²SCAN": 6.8}, "spread_in_decades": 1.4, "rate_over_that_with_D_for_every_moving_H": 2.8}}, "electrons_in_HSE06": {"gap of amorphous In₃GaZn₂O₈, eV": 2.26, "start": {"iao_charges": {"H271": -0.21, "Ga20": 0.96, "Zn48": 1.52, "In28": 1.14, "In26": 1.21, "O67": -0.94}}, "top": {"iao_charges": {"H271": 0.1, "Ga20": 0.99, "Zn48": 1.51, "In28": 0.81, "In26": 1.21, "O67": -0.89}, "localised orbitals over the valence edge of amorphous In₃GaZn₂O₈": [{"eV": 0.9, "spin": "both", "filling": 1.0, "largest_shares": {"H271": 0.22, "O67": 0.19, "In28": 0.16, "O77": 0.09}}]}, "end": {"iao_charges": {"H271": 0.37, "Ga20": 0.79, "Zn48": 1.51, "In28": 0.77, "In26": 1.19, "O67": -0.82}, "localised orbitals over the valence edge of amorphous In₃GaZn₂O₈": [{"eV": 0.88, "spin": "both", "filling": 1.0, "largest_shares": {"In28": 0.27, "Ga20": 0.12, "O77": 0.1, "O67": 0.07}}]}}, "ends_in_HSE06": {"start": [{"atom": "H271", "bonds_angstrom": {"In28": 1.821, "Ga20": 1.884}, "bond_angles_degrees": [137.3]}, {"atom": "Ga20", "bonds_angstrom": {"O67": 1.85, "O87": 1.881, "H271": 1.884, "O265": 1.898, "O63": 1.987}}, {"atom": "Zn48", "bonds_angstrom": {"O93": 1.926, "O121": 1.989, "O247": 1.996, "O67": 2.04}, "bond_angles_degrees": [92.4, 96.7, 104.0, 107.2, 127.9, 131.6]}, {"atom": "In28", "bonds_angstrom": {"H271": 1.821, "O114": 2.048, "O214": 2.163, "O77": 2.163, "O94": 2.266}}, {"atom": "In26", "bonds_angstrom": {"O93": 2.066, "O80": 2.109, "O69": 2.112, "O87": 2.252, "O198": 2.307}}, {"atom": "O67", "bonds_angstrom": {"Ga20": 1.85, "Zn48": 2.04, "In34": 2.156}, "bond_angles_degrees": [86.7, 103.1, 159.1]}], "end": [{"atom": "H271", "bonds_angstrom": {"O67": 0.977}}, {"atom": "Ga20", "bonds_angstrom": {"O87": 1.877, "O265": 1.919, "O63": 1.984, "O67": 2.003, "In28": 2.745}}, {"atom": "Zn48", "bonds_angstrom": {"O121": 1.936, "O93": 1.971, "O247": 2.029, "O67": 2.174}, "bond_angles_degrees": [93.0, 99.6, 104.2, 104.2, 127.3, 131.9]}, {"atom": "In28", "bonds_angstrom": {"O114": 2.078, "O214": 2.166, "O77": 2.364, "Ga20": 2.745}, "bond_angles_degrees": [77.7, 83.8, 92.4, 117.4, 135.1, 149.8]}, {"atom": "In26", "bonds_angstrom": {"O93": 2.084, "O80": 2.099, "O69": 2.102, "O198": 2.274, "O87": 2.282}}, {"atom": "O67", "bonds_angstrom": {"H271": 0.977, "Ga20": 2.003, "Zn48": 2.174}, "bond_angles_degrees": [95.8, 103.5, 109.2]}]}, "near_atoms_in_HSE06_angstrom": {"start": {"H271": [0.8, 0.06, -0.43], "O67": [-0.3, -0.77, 1.69], "In28": [0.57, 1.35, -1.7], "Ga20": [1.37, -0.04, 1.36], "Zn48": [-0.42, -2.27, 0.32], "O77": [0.0, 2.73, -0.13], "O93": [0.35, -2.47, -1.43], "O63": [2.41, 1.6, 0.93], "O87": [2.63, -1.32, 0.82], "In34": [-2.44, -0.91, 1.85], "O121": [-2.4, -2.22, 0.1], "In26": [2.33, -1.9, -1.34], "O231": [-2.75, 1.12, 1.53], "O214": [1.38, -0.04, -3.14], "In22": [-1.61, 2.87, 1.47], "O265": [1.91, 0.25, 3.16], "O203": [-0.07, 2.29, 2.94], "O80": [3.46, -0.14, -1.58], "O247": [0.65, -3.51, 1.46], "Zn46": [-1.92, 3.43, -1.88], "O94": [2.49, 2.24, -2.51], "In21": [0.09, 0.64, 4.28], "O243": [-1.89, -2.8, 2.98], "Zn52": [3.31, 1.66, 2.72], "Zn42": [4.44, -0.74, 1.54], "O256": [-4.95, -0.54, 0.44], "In33": [0.2, -3.08, 3.48], "Zn58": [-4.68, -2.64, 0.7], "O127": [2.35, -2.96, 3.61], "O222": [0.94, -1.86, -5.21], "O136": [-3.66, 3.94, -3.09], "Al165": [-0.01, -3.66, -5.89], "In23": [5.24, -3.92, 3.52], "O242": [1.69, 5.38, 4.7]}, "top, those over 0.1 Å from the start": {"H271": [0.0, 0.0, 0.0], "O67": [-0.28, -0.55, 1.25], "In28": [0.5, 1.02, -1.54], "Ga20": [1.49, -0.01, 1.42], "Zn48": [-0.4, -2.38, 0.37], "O77": [-0.1, 2.83, -0.12], "O214": [1.44, -0.15, -3.15], "O203": [-0.14, 2.29, 3.04], "O247": [0.74, -3.49, 1.61], "Zn46": [-1.58, 3.41, -1.67], "O243": [-1.81, -2.74, 2.98], "Zn52": [3.31, 1.76, 2.73], "Zn42": [4.54, -0.73, 1.55], "In33": [0.42, -3.38, 3.68], "O127": [2.76, -2.92, 3.65], "In23": [4.98, -3.77, 3.69], "O242": [1.53, 5.76, 4.53]}, "end, those over 0.1 Å from the start": {"H271": [-0.96, 0.13, 1.45], "O67": [-0.37, -0.57, 1.78], "In28": [0.35, 0.76, -1.21], "Ga20": [1.45, 0.07, 1.21], "Zn48": [-0.44, -2.27, 0.43], "O77": [-0.09, 2.81, -0.13], "O93": [0.43, -2.44, -1.33], "O63": [2.45, 1.75, 0.89], "In34": [-3.07, -1.13, 1.7], "O121": [-2.34, -2.28, 0.03], "In26": [2.44, -1.88, -1.36], "O231": [-2.68, 0.98, 1.5], "O214": [1.42, 0.16, -3.0], "O203": [-0.17, 2.29, 2.99], "O247": [0.68, -3.43, 1.66], "Zn46": [-1.5, 3.32, -1.65], "O94": [2.93, 2.39, -2.67], "In21": [0.01, 0.51, 4.15], "O243": [-2.27, -2.81, 2.84], "Zn42": [4.54, -0.72, 1.56], "O256": [-4.84, -0.48, 0.46], "In33": [0.58, -3.48, 3.76], "Zn58": [-5.05, -3.14, 0.51], "O127": [2.78, -2.93, 3.67], "O222": [1.34, -1.74, -4.92], "Al165": [-0.09, -3.88, -5.96], "In23": [4.93, -3.77, 3.73], "O242": [1.54, 5.71, 4.54]}}, "run_times": ["r²SCAN relaxation in our DFT code (270 atoms): 64 s on 16 vCPUs (AMD EPYC).", "r²SCAN single point with a search for lower states in our DFT code, 4 runs (270 atoms): 129 to 223 s each on 16 vCPUs (AMD EPYC, Intel Xeon).", "sketches of the reaction's routes from a model of springs: 4 s on 2 vCPUs (AMD EPYC).", "searches for saddles and their ends with a learned potential, and not DFT (270 atoms): 44 s on one shared H100.", "r²SCAN single point in our DFT code, 4 runs (270 atoms): 51 to 127 s each on 16 vCPUs (AMD EPYC, Intel Xeon).", "r²SCAN relaxation of a reaction's end in our DFT code, 6 runs (270 atoms): 118 to 293 s each on 16 vCPUs (AMD EPYC, Intel Xeon).", "r²SCAN elastic band in our DFT code (270 atoms): 1,340 s on 16 vCPUs (Intel Xeon).", "HSE06 relaxation in our DFT code (270 atoms): 32 s on one H200.", "HSE06 single point with a search for lower states in our DFT code (270 atoms): 598 s on 32 vCPUs (AMD EPYC).", "HSE06 relaxation of a reaction's end in our DFT code, 2 runs (270 atoms): 20 to 21 s each on one H200.", "HSE06 elastic band in our DFT code (270 atoms): 111 s on one H200.", "HSE06 single point with a search for lower states in our DFT code, 3 runs (270 atoms): 42 to 53 s each on one H200.", "HISS single point with a search for lower states in our DFT code, 3 runs (270 atoms): 52 to 69 s each on one H200.", "HISS single point with a search for lower states in our DFT code (270 atoms): 909 s on 32 vCPUs (Intel Xeon).", "r²SCAN displacements of hydrogen in our DFT code, 3 runs (270 atoms): 166 to 203 s each on 16 vCPUs (AMD EPYC)."]}